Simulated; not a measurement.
{"title": "The residual resistivity of HfN (rock salt) with S on sites of N, 12.0 for each 100 of all its sites, which is 24% of its N sites", "composition, at.%": {"Hf": 50.0, "N": 38.0, "S": 12.0}, "the perfect crystal": "HfN (rock salt), Fm-3m (225)", "series": ["The residual resistivity of HfN (rock salt) with S on sites of N", "The residual resistivity of HfN (rock salt) with defects, about 12 for each 100 of all the crystal's sites", "The residual resistivity of nitrides with S on sites of N, about 12 for each 100 of all the crystal's sites"], "method": "The Kubo–Greenwood formula, summed by our own script on the levels and velocities of plane-wave PAW DFT in VASP 6.6.1, in r²SCAN, PBEsol and LDA, all on structures that PBEsol relaxed at 520 eV on 2×2×2 k-points. Each method has one self-consistent run on each cell, on 8 other inequivalent k-points, at 400 eV, with a Gaussian smearing of 0.1 eV and the PBE PAW datasets N, S and Hf_pv. The runs have no spin, and no moments were tried. A periodic cell conducts perfectly by itself, so each one's conductivity, as a mean over directions, was summed with an added scattering rate η of 0.1 to 0.5 eV (a Lorentzian's half width), and fitted to 1/(ρ + aη) + cη. The result is the cells' mean ρ, and the extrapolation is our own. The atoms are at rest, so it leaves out phonons, as well as grain boundaries, surfaces, spin–orbit coupling and localisation beyond the cell.", "structures found by": "Three supercells of different shapes each had 104 Hf and 104 N sites. In each, 25 random N atoms were replaced by S. Each cell was shaken and relaxed on the learned potential PET-MAD, and PBEsol then relaxed its atoms and its cell. The disorder is frozen in, and wasn't annealed. We didn't calculate whether the crystal would hold so much, or would hold it in this form, so a real film may instead have other defects, clusters or a second phase.", "our tests": "We compared about 680 of our results with about 3 defects for each 100 sites, in PBEsol, with the dilute limit by another method and program, which they needn't match exactly. In hosts with ample carriers, about 530 defects with no spin gave a median of 0.99 times that limit, with four fifths between 0.78 and 1.22 times, and all between 0.3 and 2.5. Another 70 weak scatterers, whose limit is under 5 µΩ·cm, gave 0.8 to 2.3 times, and 34 that were run with spin 0.2 to 1.9. In semimetals and other hosts with few carriers, 46 gave 0.1 to 3.3 times. That leaves out the cases that we call unresolved and ten whose guests lay in another place, and no larger amount was compared. The functionals share these errors, so their spread is no bound on them.", "lab check": "This method narrowly passed its lab check on crystals. r²SCAN (or PBEsol, for three with moments) was off by a factor of 1.32 on average, where our limit for passing is 1.35, against the measured residual resistivities of 21 crystals with 2 to 26% of vacancies or solutes. It gave 0.6 to 1.3 times the measured value, but 3.5 times for one nitride whose perfect crystal is unstable. It put in the right order all ten pairs that differ only in amount, and whose measured values differ by over 20%. None had interstitials or exchanged atoms, and none was of NiAl, TiN, Ru, Mo, Rh or Ir.", "results": {"r²SCAN": {"the residual resistivity, in µΩ·cm": 48.5, "the same from each cell alone, µΩ·cm": [49.3, 58.1, 38.0], "the same from η of 0.2 to 0.6 eV, µΩ·cm": 51.1, "the same for the perfect crystal, which should give zero, µΩ·cm": 0.1, "states at the Fermi level, per eV and atom": 0.33, "the perfect crystal's states there": 0.28}, "PBEsol": {"the residual resistivity, in µΩ·cm": 45.3, "the same from each cell alone, µΩ·cm": [45.6, 54.2, 36.1], "the same from η of 0.2 to 0.6 eV, µΩ·cm": 47.7, "the same for the perfect crystal, which should give zero, µΩ·cm": 0.1, "states at the Fermi level, per eV and atom": 0.34, "the perfect crystal's states there": 0.29}, "LDA": {"the residual resistivity, in µΩ·cm": 45.7, "the same from each cell alone, µΩ·cm": [46.1, 54.6, 36.4], "the same from η of 0.2 to 0.6 eV, µΩ·cm": 48.1, "the same for the perfect crystal, which should give zero, µΩ·cm": 0.1, "states at the Fermi level, per eV and atom": 0.34, "the perfect crystal's states there": 0.29}}, "the methods' range, as % of their mean": 7, "the resistivity over the number of defects for each 100 of all the sites, µΩ·cm": {"r²SCAN": 4.0, "PBEsol": 3.8, "LDA": 3.8}, "each element's rough share of the states at the Fermi level within the atoms' spheres, in r²SCAN, %": {"Hf": 85, "N": 12, "S": 3}, "the relaxed cells, in PBEsol": {"density, g/cm³": 13.0, "the perfect crystal's density, g/cm³": 14.1, "swelling over the perfect crystal with as many sites, % by volume (unsure by 0.5 points or more)": 11.4, "the largest principal strain of any cell against the perfect crystal, at equal volumes, % (unsure by up to 2 points)": 0.6, "rms move of the atoms from their sites, Å": 0.19, "shortest and typical distance from an atom of the first element to the nearest of the second, Å": {"S–S": [2.96, 3.12], "S–N": [3.08, 3.21], "S–Hf": [2.34, 2.43], "N–N": [3.06, 3.18], "N–Hf": [2.09, 2.19], "Hf–Hf": [2.8, 3.02]}}, "the first cell": {"vectors, Å": [[7.032, -9.295, 6.987], [-11.631, -6.959, -0.072], [4.617, -7.02, -11.639]], "atoms, Å": [["N", -2.32, -18.57, -4.99], ["N", -2.28, -9.28, -9.39], ["N", 6.98, -16.31, -2.33], ["N", 2.39, -11.69, -6.98], ["N", 4.62, -9.42, -7.01], ["N", -4.62, -13.96, -6.94], ["N", 2.34, -14.04, -4.67], ["N", 4.63, -11.74, -4.74], ["N", -4.67, -16.25, -4.73], ["N", 2.5, -16.33, -2.34], ["N", 4.65, -14.01, -2.44], ["N", -4.54, -9.33, -7.03], ["N", 4.73, -16.38, -0.04], ["N", 7.0, -14.04, -0.13], ["N", -2.31, -11.57, -7.05], ["N", 0.0, -9.35, -7.0], ["N", 2.35, -7.11, -6.89], ["N", -6.95, -11.72, -7.1], ["N", -2.29, -14.0, -4.65], ["N", 0.0, -11.61, -4.66], ["N", -4.64, -11.61, -4.72], ["N", 2.26, -11.66, -2.45], ["N", 4.65, -9.37, -2.34], ["N", -4.73, -13.91, -2.36], ["N", 0.05, -16.26, 0.13], ["N", 2.31, -14.03, -0.05], ["N", -4.64, -16.15, -0.01], ["N", -4.69, -7.04, -4.71], ["N", -2.3, -16.21, 2.32], ["N", -0.09, -7.07, -4.69], ["N", 2.39, -4.61, -4.64], ["N", -7.0, -9.23, -4.63], ["N", -2.29, -11.54, -2.34], ["N", 2.34, -7.02, -2.27], ["N", -2.33, -13.87, -0.03], ["N", -0.1, -11.62, 0.01], ["N", 2.34, -9.29, 0.12], ["N", 4.65, -6.94, 0.1], ["N", -4.65, -11.71, -0.05], ["N", -0.06, -13.93, 2.33], ["N", 4.69, -9.11, 2.33], ["N", -4.64, -13.9, 2.26], ["N", -7.03, -6.89, -2.5], ["N", 2.22, -13.91, 4.47], ["N", 4.69, -11.57, 4.83], ["N", -4.64, -16.09, 4.57], ["N", -4.73, -9.29, -2.46], ["N", -2.35, -6.99, -2.31], ["N", -9.29, -9.25, -2.36], ["N", -2.29, -9.3, 0.07], ["N", 0.1, -7.03, 0.06], ["N", 2.34, -4.75, -0.01], ["N", -7.03, -9.3, -0.2], ["N", -2.35, -11.62, 2.28], ["N", 0.07, -9.28, 2.36], ["N", 2.36, -6.93, 2.3], ["N", -6.97, -11.68, 2.24], ["N", -2.31, -13.9, 4.59], ["N", -0.01, -11.6, 4.6], ["N", 2.31, -9.21, 4.62], ["N", 4.68, -6.93, 4.53], ["N", -4.62, -11.63, 4.49], ["N", -7.06, -4.59, -0.13], ["N", 0.01, -20.96, -4.76], ["N", -2.28, -4.74, 0.06], ["N", 0.05, -2.37, 0.09], ["N", -2.1, -7.0, 2.33], ["N", 0.09, -4.68, 2.35], ["N", -4.77, -16.36, -9.43], ["N", 2.46, -16.3, -7.0], ["N", 4.68, -13.99, -7.01], ["N", 6.98, -11.7, -7.11], ["N", 2.3, -18.59, -4.74], ["N", 4.63, -16.3, -4.7], ["N", 6.95, -13.91, -4.74], ["N", 2.38, -9.44, -9.33], ["N", 4.58, -7.16, -9.33], ["N", -4.66, -11.69, -9.37], ["N", 0.07, -13.97, -6.93], ["S", 9.36, -14.04, -2.38], ["S", 0.0, -18.77, -2.43], ["S", -0.03, -16.32, -4.53], ["S", 6.86, -11.67, -2.44], ["S", -2.19, -16.22, -2.33], ["S", -2.19, -18.59, -0.2], ["S", 2.44, -9.31, -4.58], ["S", 4.62, -7.01, -4.59], ["S", -0.05, -14.09, -2.37], ["S", 4.55, -11.68, 0.09], ["S", 4.68, -13.76, 2.29], ["S", 7.05, -11.68, 2.42], ["S", -2.36, -9.35, -4.62], ["S", -0.03, -9.28, -2.36], ["S", -6.95, -11.64, -2.47], ["S", 2.33, -11.64, 2.2], ["S", -0.19, -4.45, -2.43], ["S", 7.03, -18.55, -4.57], ["S", 9.18, -16.37, -4.58], ["S", -4.54, -7.07, 0.09], ["S", -9.28, -7.0, 0.0], ["S", -4.73, -9.27, 2.21], ["S", -2.26, -16.21, -7.24], ["S", -2.24, -14.0, -9.38], ["S", -0.03, -11.61, -9.41], ["Hf", 6.94, -13.98, -7.04], ["Hf", 2.33, -20.8, -4.75], ["Hf", 4.52, -18.65, -4.76], ["Hf", 6.75, -16.08, -4.81], ["Hf", 9.3, -13.86, -4.91], ["Hf", 0.37, -13.97, -9.0], ["Hf", 2.5, -11.71, -9.28], ["Hf", 4.68, -9.37, -9.31], ["Hf", -2.34, -18.73, -7.14], ["Hf", 0.28, -16.35, -7.0], ["Hf", 2.43, -13.98, -6.97], ["Hf", 4.67, -11.69, -7.01], ["Hf", 0.02, -18.8, -4.98], ["Hf", 2.49, -16.32, -4.71], ["Hf", 4.64, -13.96, -4.72], ["Hf", 6.99, -11.7, -4.91], ["Hf", -6.78, -11.93, -9.29], ["Hf", 2.49, -18.61, -2.39], ["Hf", 4.67, -16.35, -2.37], ["Hf", 6.85, -14.17, -2.31], ["Hf", -4.8, -14.05, -9.13], ["Hf", -2.55, -11.48, -9.45], ["Hf", 0.05, -9.14, -9.1], ["Hf", 2.34, -7.23, -9.1], ["Hf", -4.78, -16.33, -7.08], ["Hf", -2.33, -13.73, -6.85], ["Hf", 0.04, -11.65, -6.89], ["Hf", 2.35, -9.39, -7.09], ["Hf", 4.67, -7.1, -7.09], ["Hf", -2.56, -16.27, -4.8], ["Hf", 0.0, -13.8, -4.85], ["Hf", 2.3, -11.82, -4.7], ["Hf", 4.89, -9.55, -4.74], ["Hf", -2.43, -18.59, -2.84], ["Hf", 0.38, -16.42, -1.98], ["Hf", 2.46, -14.02, -2.34], ["Hf", 4.44, -11.63, -2.5], ["Hf", 0.28, -18.6, 0.09], ["Hf", 2.44, -16.32, 0.01], ["Hf", 4.63, -14.19, -0.2], ["Hf", 7.0, -11.45, -0.01], ["Hf", -4.62, -11.62, -7.02], ["Hf", -2.35, -9.34, -7.16], ["Hf", -0.02, -7.04, -6.99], ["Hf", 2.34, -4.89, -6.85], ["Hf", -4.51, -13.89, -4.72], ["Hf", -2.31, -11.79, -4.68], ["Hf", 0.04, -9.37, -4.9], ["Hf", 2.11, -6.84, -4.6], ["Hf", -4.77, -16.15, -2.28], ["Hf", -2.52, -13.75, -2.39], ["Hf", 0.0, -11.68, -2.34], ["Hf", 2.48, -9.28, -2.06], ["Hf", 4.64, -7.17, -2.08], ["Hf", -2.35, -16.06, 0.17], ["Hf", 0.0, -13.93, 0.12], ["Hf", 2.08, -11.75, -0.25], ["Hf", 4.67, -9.16, 0.05], ["Hf", -9.16, -9.29, -4.57], ["Hf", 0.02, -16.27, 2.28], ["Hf", 2.18, -14.14, 2.25], ["Hf", 4.69, -11.26, 2.7], ["Hf", -6.95, -11.44, -4.97], ["Hf", -4.83, -9.3, -4.7], ["Hf", -2.32, -6.93, -4.62], ["Hf", 0.14, -4.88, -4.95], ["Hf", -4.49, -11.62, -2.4], ["Hf", -2.53, -9.27, -2.09], ["Hf", 0.02, -6.88, -2.29], ["Hf", 2.24, -4.73, -2.33], ["Hf", -4.63, -13.91, -0.05], ["Hf", -2.32, -11.63, -0.01], ["Hf", 0.06, -9.33, 0.16], ["Hf", 2.3, -6.95, 0.0], ["Hf", -4.64, -16.1, 2.26], ["Hf", -2.32, -13.89, 2.3], ["Hf", -0.15, -11.6, 2.33], ["Hf", 2.38, -9.14, 2.35], ["Hf", 4.66, -6.94, 2.31], ["Hf", -2.32, -16.19, 4.46], ["Hf", -0.01, -13.9, 4.57], ["Hf", 2.31, -11.55, 4.64], ["Hf", 4.65, -9.17, 4.58], ["Hf", -7.0, -9.1, -2.35], ["Hf", -4.68, -6.96, -2.48], ["Hf", -2.62, -4.74, -2.19], ["Hf", 0.04, -2.0, -2.11], ["Hf", -6.99, -11.66, 0.03], ["Hf", -4.74, -9.54, -0.25], ["Hf", -2.08, -6.93, -0.03], ["Hf", 0.07, -4.72, 0.1], ["Hf", -4.6, -11.73, 2.27], ["Hf", -2.18, -9.29, 2.3], ["Hf", 0.05, -6.99, 2.35], ["Hf", 2.33, -4.69, 2.31], ["Hf", -4.58, -13.93, 4.55], ["Hf", -2.29, -11.61, 4.58], ["Hf", 0.02, -9.29, 4.61], ["Hf", -9.35, -9.53, -0.14], ["Hf", -6.92, -6.86, -0.32], ["Hf", -4.81, -4.66, -0.3], ["Hf", -2.12, -2.59, -0.02], ["Hf", -0.03, -23.18, -4.73], ["Hf", -7.23, -9.51, 1.93]]}, "run_times": ["relaxations with the learned potential PET-MAD, and not DFT, 4 runs (208 atoms): 17 to 39 s each on 4 vCPUs (AMD EPYC, Intel Xeon).", "PBEsol relaxation, in VASP, 4 runs (208 atoms): 1,002 to 4,071 s each on 32 vCPUs (AMD EPYC, Intel Xeon).", "r²SCAN single point with optical matrix elements, in VASP, 6 runs (208 atoms): 1,180 to 4,505 s each on 32 vCPUs (AMD EPYC, Intel Xeon).", "PBEsol single point with optical matrix elements, in VASP, 6 runs (208 atoms): 1,221 to 3,070 s each on 32 vCPUs (AMD EPYC, Intel Xeon).", "LDA single point with optical matrix elements, in VASP, 6 runs (208 atoms): 1,172 to 2,497 s each on 32 vCPUs (AMD EPYC, Intel Xeon)."]}